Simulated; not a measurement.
{"series": "Core levels of the products of the adsorption of the hydrides of Si, P, S and Cl on bare Ta(110)", "what_changes": "the element", "about": "These values are gathered from the members' own records, and the series may have further members that aren't given here. A pair of members is compared in the methods that have both. The methods disagree on it if two put it in opposite orders, each by more than any stated margin, and it's otherwise too close to tell if one is within that margin. Signs are counted likewise. A percentage is null where the mean size is within the margin. Agreement between methods doesn't show that they're right.", "quantities": [{"quantity": "shift of the named atom's line from the free molecule's, in eV", "methods_and_checks": ["Plane-wave PAW DFT in VASP 6.6.1, as the difference of total energies with and without a core hole, corrected on a surface for the hole's periodic images. Each functional takes the same structure, which r²SCAN+rVV10 in our DFT code relaxed, mostly from a learned potential's proposal. Each element's binding energies are tied to one measured line, so the functionals' agreement on their size shows little, and it's their changes between members that test them. The runs have a frozen core, and on our test molecules r²SCAN's 2p shifts of Al, Si, P and S were on average 6 to 7% larger than all-electron PySCF's, by up to 0.6 eV, and some metals' were off by as large a share or more. A small shift whose initial- and final-state parts nearly cancel can be off by a larger one. A member with unlike atoms of an element gives the sort that its note names. Unless the quantity names an element, that atom can be of another element from one member to the next, as the one that binds comes first. Outside metals each face has its own zero, its vacuum level, so a change of binding energy between faces includes that of their potentials, and spectra wouldn't show it as it stands. Members can differ in their site and coverage, and their own records have the known errors."], "members": [{"member": "SiH4", "note": "2p3/2 of Si in SiH, bonded to H, and to 4 Ta of the surface; counted from free SiH4's Si bonded to 4 H; its sort is unchecked against measurements", "r²SCAN": -3.99, "RPBE": -4.08, "PBEsol": -3.73}, {"member": "PH3", "note": "2p3/2 of P, bonded to 4 Ta of the surface; counted from free PH3's P bonded to 3 H; its sort is unchecked against measurements", "r²SCAN": -4.6, "RPBE": -4.69, "PBEsol": -4.33}, {"member": "H2S", "note": "2p3/2 of S, bonded to 4 Ta of the surface; counted from free H2S's S bonded to 2 H", "r²SCAN": -3.86, "RPBE": -3.99, "PBEsol": -3.69}, {"member": "HCl", "note": "2p3/2 of Cl, bonded to 3 Ta of the surface; counted from free HCl's Cl bonded to H", "r²SCAN": -2.71, "RPBE": -2.93, "PBEsol": -2.69}], "agreement": {"margin": 0.1, "all methods": {"on_each_member's_sign": {"agree": 4, "disagree": 0}, "on_each_pair's_order": {"agree": 5, "disagree": 0, "too_close_to_tell": 1}}, "RPBE against r²SCAN": {"on_each_member's_sign": {"agree": 4, "disagree": 0}, "on_each_pair's_order": {"agree": 5, "disagree": 0, "too_close_to_tell": 1}, "mean_difference": -0.133, "mean_absolute_difference_as_percent_of_the_mean_size": 3.5, "mean_absolute_difference_in_changes_between_members_as_percent_of_their_mean_size": 7.4}, "PBEsol against r²SCAN": {"on_each_member's_sign": {"agree": 4, "disagree": 0}, "on_each_pair's_order": {"agree": 5, "disagree": 0, "too_close_to_tell": 1}, "mean_difference": 0.18, "mean_absolute_difference_as_percent_of_the_mean_size": 4.7, "mean_absolute_difference_in_changes_between_members_as_percent_of_their_mean_size": 14.5}}}, {"quantity": "shift from the substrate's own line, of a surface atom that the species has changed, in eV", "methods_and_checks": ["Plane-wave PAW DFT in VASP 6.6.1, as the difference of total energies with and without a core hole, corrected on a surface for the hole's periodic images. Each functional takes the same structure, which r²SCAN+rVV10 in our DFT code relaxed, mostly from a learned potential's proposal. Each element's binding energies are tied to one measured line, so the functionals' agreement on their size shows little, and it's their changes between members that test them. The runs have a frozen core, and on our test molecules r²SCAN's 2p shifts of Al, Si, P and S were on average 6 to 7% larger than all-electron PySCF's, by up to 0.6 eV, and some metals' were off by as large a share or more. A small shift whose initial- and final-state parts nearly cancel can be off by a larger one. A member with unlike atoms of an element gives the sort that its note names. Unless the quantity names an element, that atom can be of another element from one member to the next, as the one that binds comes first. Outside metals each face has its own zero, its vacuum level, so a change of binding energy between faces includes that of their potentials, and spectra wouldn't show it as it stands. Members can differ in their site and coverage, and their own records have the known errors."], "members": [{"member": "SiH4", "note": "4f7/2 of surface Ta bonded to H and 10 Ta, and to Si of the species; its sort is unchecked against measurements", "r²SCAN": 0.24, "RPBE": 0.23, "PBEsol": 0.22}, {"member": "PH3", "note": "4f7/2 of surface Ta bonded to H and 10 Ta, and to P of the species; the mean of 2 at 0.37 and 1 at 0.64 in r²SCAN; its sort is unchecked against measurements", "r²SCAN": 0.46, "RPBE": 0.42, "PBEsol": 0.41}, {"member": "H2S", "note": "4f7/2 of surface Ta bonded to 10 Ta, and to S of the species", "r²SCAN": 0.39, "RPBE": 0.36, "PBEsol": 0.36}, {"member": "HCl", "note": "4f7/2 of surface Ta bonded to 10 Ta, and to Cl of the species", "r²SCAN": 0.51, "RPBE": 0.47, "PBEsol": 0.48}], "agreement": {"margin": 0.1, "all methods": {"on_each_member's_sign": {"agree": 4, "disagree": 0}, "on_each_pair's_order": {"agree": 4, "disagree": 0, "too_close_to_tell": 2}}, "RPBE against r²SCAN": {"on_each_member's_sign": {"agree": 4, "disagree": 0}, "on_each_pair's_order": {"agree": 4, "disagree": 0, "too_close_to_tell": 2}, "mean_difference": -0.03, "mean_absolute_difference_as_percent_of_the_mean_size": 7.5, "mean_absolute_difference_in_changes_between_members_as_percent_of_their_mean_size": 11.4}, "PBEsol against r²SCAN": {"on_each_member's_sign": {"agree": 4, "disagree": 0}, "on_each_pair's_order": {"agree": 4, "disagree": 0, "too_close_to_tell": 2}, "mean_difference": -0.0325, "mean_absolute_difference_as_percent_of_the_mean_size": 8.1, "mean_absolute_difference_in_changes_between_members_as_percent_of_their_mean_size": 10.2}}}]}